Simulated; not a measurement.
{"step": "Ir(acac)(CO)2* → Ir(CH3C(O)CC(CH3)O)(CO)2* + H*", "abbreviations": {"acac": "acetylacetonate, C5H7O2"}, "face": "Ir(211)", "about": "Part of a network of reactions for the thermal atomic layer deposition of Ir on itself. The slab was cut from the crystal at rev-vdW-DF2's lattice (a = 3.859 Å), and is 8.5 Å thick, with its lowest 50% of atoms held. It has (111) terraces three atoms wide, between (100) steps. In rev-vdW-DF2's tests of this slab with Cl, CO and an adatom, a finer k-mesh than the energies' moved an energy of adsorption by up to 0.008 eV (0.4%), a wider cell (where the site was the same) by 0.009 eV (0.5%), and more held layers by 0.02 eV (1.2%), where the percentages are of those energies' mean size.", "method": "Plane-wave PAW DFT in our DFT code. rev-vdW-DF2 made the structures and vibrations, from starts that learned potentials proposed, and r²SCAN+rVV10, optB88-vdW and RPBE are single points on those structures. optB88-vdW is close kin to rev-vdW-DF2, so their agreement shows little, and RPBE has no dispersion, so it binds large fragments too weakly. A star marks what is adsorbed. Each fragment is alone in its cell on a clean face, where a film that grows is crowded and rough. Energies are electronic, with no zero-point energy unless they say so. The slab is Ir120, with its lowest 60 atoms held, in a cell of 1.82 nm² by 27.5 Å, with a dipole correction. Its k-mesh is 2×2 shifted for structures and 2×2 shifted for energies, which are extrapolated from a Gaussian smearing of 0.2 eV. Each energy had a search for lower electronic states. rev-vdW-DF2's also tested for a magnet, and the other methods have spin only where it found one. Wavenumbers are with the slab held still, so by the reduced mass the stretch of a bond to one of its atoms is too low, by up to about half where that atom is much the lighter. Reactants and products are each at their lowest found, and apart, from runs that aren't among those timed here. For a metal complex that any cycle doses, a whole silane, H2, O2, O3 and N2O, that is only among the forms in which it lands from the gas. Free molecules and solids were relaxed in rev-vdW-DF2 too, in cells and meshes of their own, and each method has one cutoff for them and the slab. Atoms count as bonded within 1.22 times the sum of their covalent radii plus 0.1 Å, and hollows of different stacking aren't told apart.", "search": "The learned potential PET-MAD began 18 scans and 40 guesses with the bonds half made, and refined the lowest, which it also tried at 24 other places. Another learned potential climbed from 32 copies of the lowest tops. DFT tried 3 of the lowest paths, and a lower one may exist. Moves between sites and conformers are taken to be faster than the step. One calculator jumped between all these structures, which is the likely cause of any warning on its trajectory's energy.", "known_errors": ["Against 15 barriers of small molecules on Ru, Rh, Ir and NiAl, derived from measurements (three are those of functionals that match molecular beams, one of them RPBE), the mean absolute error was 0.41 eV (46% of the mean size) in rev-vdW-DF2, 0.50 (55%) in r²SCAN+rVV10, 0.35 (39%) in optB88-vdW and 0.16 (18%) in RPBE. On average rev-vdW-DF2 put the 7 from the gas 0.56 eV (77%) too low, the 5 splittings on the surface 0.29 eV (31%) too low and the 3 recombinations 0.28 eV (22%) too high. In rev-vdW-DF2, 29 differences between them of over 0.2 eV (0.87 on average) were 58% off, and 86% had the right sign. So rev-vdW-DF2 missed our pass mark (0.2 eV and 25%, with differences under 50% off and 85% right in sign). RPBE met it. Trends between faces are barely tested. No measured case had a halogen, a precursor or a large ligand, or was on Mo or a silicide.", "In all 26 whole reactions that were checked against tabulated enthalpies (of metal halides, carbonyls and RuO₄), all four methods put the way from the gaseous precursor to the film too far uphill, by a mean 1.6 to 1.9 eV a molecule (47% to 57% of the mean size). Their spread doesn't show this error, and how it's shared among the steps is unknown.", "A random 162 steps were searched again on PET-MAD alone, about three times as hard and from another seed. In rev-vdW-DF2 its top was over 0.1 eV lower (about 14% of a typical barrier) in 24, and that much higher in 11. Only 10 of the lower ones were converged saddles that lead to the products, and those were at most 0.5 eV lower.", "As a test of the program alone, VASP made r²SCAN+rVV10 single points on the same structures for 1099 steps of smaller fragments without spin. Its barriers differed from our DFT code's by a mean 0.004 eV (0.6% of their mean size), and by at most 0.03."], "outcome": "The top is a saddle that was converged on DFT's forces, with a negative curvature along its mode. DFT relaxations from its two sides gave the structures before and after it. Those could stop at 0.05 eV/Å, so either may be a shelf and no true minimum.", "top_above_the_reactants_eV": {"rev-vdW-DF2": 1.04, "r²SCAN+rVV10": 1.1, "optB88-vdW": 1.12, "RPBE": 0.93, "range": "0.19 eV, 18% of their mean size (0.08 eV without RPBE)"}, "top_above_the_free_molecule_eV": {"rev-vdW-DF2": -3.32, "r²SCAN+rVV10": -3.99, "optB88-vdW": -3.12, "RPBE": -1.04, "range": "2.95 eV, 103% of their mean size (0.87 eV without RPBE)", "signs": "agree"}, "reaction_energy_eV": {"rev-vdW-DF2": -0.46, "r²SCAN+rVV10": -0.48, "optB88-vdW": -0.38, "RPBE": -0.58, "range": "0.20 eV, 42% of their mean size (0.10 eV without RPBE)", "signs": "agree"}, "rates": {"about": "By transition-state theory, at kT/h over the highest in free energy of the top and the two sides, with no tunnelling, diffusion or count of equivalent paths. Where two fragments meet, a constant is per site, and is to be multiplied by both coverages. The adsorbate's atoms vibrate harmonically on a rigid slab, with imaginary modes and those under 50 cm⁻¹ raised to that, which understates the entropy of what is loosely bound.", "°C": [200, 300, 400], "forward": {"rev-vdW-DF2_zero_point_change_to_the_top_eV": -0.18, "rev-vdW-DF2_prefactor_over_the_top_at_300_°C_per_s": "2.9e+13", "log10_rate_constant_per_s": {"rev-vdW-DF2": [4.2, 5.9, 7.1], "r²SCAN+rVV10": [3.5, 5.3, 6.6], "optB88-vdW": [3.3, 5.2, 6.5], "RPBE": [5.3, 6.8, 7.9], "range": [2.0, 1.6, 1.4], "range_without_RPBE": [0.9, 0.7, 0.6]}}, "backward": {"rev-vdW-DF2_zero_point_change_to_the_top_eV": -0.07, "rev-vdW-DF2_prefactor_over_the_top_at_300_°C_per_s": "3.5e+13", "log10_rate_constant_per_s": {"rev-vdW-DF2": [-1.8, 1.0, 2.9], "r²SCAN+rVV10": [-2.7, 0.2, 2.3], "optB88-vdW": [-1.8, 0.9, 2.9], "RPBE": [-1.9, 0.9, 2.8], "range": [0.9, 0.8, 0.6], "range_without_RPBE": [0.9, 0.8, 0.6]}}, "from_the_gas": {"about": "Of an ideal gas that is trapped at every collision, and then either leaves or takes this step, on 15 sites a nm².", "collisions_per_site_and_s_at_10_Pa": [4300.0, 3900.0, 3600.0], "log10_chance_per_collision": {"rev-vdW-DF2": [0.0, 0.0, 0.0], "r²SCAN+rVV10": [0.0, 0.0, 0.0], "optB88-vdW": [0.0, 0.0, 0.0], "RPBE": [0.0, 0.0, 0.0], "range": [0.0, 0.0, 0.0], "range_without_RPBE": [0.0, 0.0, 0.0]}}}, "in_rev-vdW-DF2": {"apart": {"Ir(acac)(CO)2*": "Ir to 5 Ir; C to 1 Ir (×3); O to 1 Ir", "Ir(CH3C(O)CC(CH3)O)(CO)2*": "Ir to 5 Ir; C to 2 Ir; O to 1 Ir; C to 1 Ir", "H*": "H to 2 Ir"}, "along_the_path": {"before": {"eV_against_the_top_on_the_structures_mesh": -0.18, "parting_C8–H9_Å": 1.16, "bonded": "Ir to 5 Ir; C to 2 Ir; H to 1 Ir; C to 1 Ir (×2)"}, "top": {"eV_against_the_top_on_the_structures_mesh": 0.0, "parting_C8–H9_Å": 1.52, "bonded": "Ir to 5 Ir; C to 2 Ir; H to 1 Ir; C to 1 Ir (×2)"}, "after": {"eV_against_the_top_on_the_structures_mesh": -0.85, "parting_C8–H9_Å": 2.87, "bonded": "Ir to 5 Ir; C to 2 Ir; H to 2 Ir; C to 1 Ir (×2)"}}, "at_the_top": {"bonds_to_the_slab_Å": {"Ir1–Ir(s)": [2.62, 2.67, 2.69, 2.69, 2.71], "C8–Ir(s)": [2.1, 2.2], "H9–Ir(s)": [1.67], "C16–Ir(s)": [2.1], "C18–Ir(s)": [2.07]}, "own_bonds_Å": {"C2–C6": 1.49, "Ir1–O7": 2.16, "C6–O7": 1.25, "C6–C8": 1.51, "C8–C10": 1.53, "C10–C11": 1.51, "C10–O15": 1.23, "Ir1–C16": 2.01, "C16–O17": 1.18, "Ir1–C18": 2.03, "C18–O19": 1.18}, "bader_charge_e": -0.28, "bader_charges_e": {"Ir1": 0.44, "C2": 0.01, "C6": 0.89, "O7": -1.05, "C8": -0.26, "C10": 0.96, "C11": -0.01, "O15": -1.08, "C16": 0.83, "O17": -1.05, "C18": 0.84, "O19": -1.07}, "work_function_eV": {"clean": 5.53, "with_it": 5.57}, "d_band_centre_of_the_bonded_atoms_when_clean_eV": -2.08, "largest_move_of_a_slab_atom_Å": 0.25, "wavenumbers_cm-1": "783i 43 49 54 62 73 90 103 107 113 121 132 152 170 183 193 221 256 285 292 355 367 391 402 408 449 461 488 561 583 620 645 796 864 960 977 984 1001 1122 1197 1326 1328 1392 1394 1404 1411 1547 1632 1812 1836 1892 2906 2936 2993 2998 3019 3061", "structure_Å": "Ir1 0.00 0.00 0.83; C2 0.66 -3.75 3.12; H3 -0.03 -4.14 3.88; H4 0.94 -4.58 2.46; H5 1.56 -3.34 3.60; C6 -0.02 -2.69 2.32; O7 0.54 -1.59 2.19; C8 -1.38 -2.98 1.72; H9 -1.51 -4.49 1.75; C10 -2.45 -2.73 2.78; C11 -3.83 -3.31 2.66; H12 -4.56 -2.50 2.59; H13 -4.05 -3.87 3.58; H14 -3.95 -3.98 1.79; O15 -2.13 -2.03 3.74; C16 -1.34 1.03 1.91; O17 -1.56 1.52 2.95; C18 1.75 0.78 1.51; O19 2.25 1.13 2.51; Ir(s) -0.14 1.40 -1.39; Ir(s) 0.41 -1.34 -1.45; Ir(s) 2.29 0.51 -0.47; Ir(s) -2.42 0.94 0.11; Ir(s) -1.87 -1.80 0.06; Ir(s) -1.32 -4.46 0.10"}}, "notes": ["Whatever has over nine atoms other than H is in a wider cell than the rest. Each energy is taken against its own cell's clean slab."], "run_times": ["a search for a fragment's poses with the learned potential PET-MAD (139 atoms): 2,344 s on 16 vCPUs (Intel Xeon).", "a search for a step's saddles with the learned potential PET-MAD (139 atoms): 3,712 s on 16 vCPUs (Intel Xeon).", "rev-vdW-DF2 search for a saddle and its ends in our DFT code, with the learned potential PET-MAD choosing the steps, 2 runs (139 atoms): 1,950 to 2,528 s each on 16 vCPUs (AMD EPYC).", "rev-vdW-DF2 relaxation of a slab in our DFT code (120 atoms): 117 s on 16 vCPUs (AMD EPYC).", "rev-vdW-DF2 single point on a slab in our DFT code, with a search for lower electronic states, 3 runs (120 to 139 atoms): 104 to 1,280 s each on 16 vCPUs (AMD EPYC).", "r²SCAN+rVV10 single point on a slab in our DFT code, with a search for lower electronic states, 2 runs (120 to 139 atoms): 311 to 413 s each on 16 vCPUs (AMD EPYC).", "optB88-vdW single point on a slab in our DFT code, with a search for lower electronic states, 2 runs (120 to 139 atoms): 120 to 131 s each on 16 vCPUs (AMD EPYC).", "RPBE single point on a slab in our DFT code, with a search for lower electronic states, 2 runs (120 to 139 atoms): 76 to 118 s each on 16 vCPUs (AMD EPYC).", "searches for saddles and their ends with a learned potential, and not DFT (139 atoms): 45 s on one shared H100.", "rev-vdW-DF2 force constants of an adsorbate by finite differences in our DFT code, 4 runs (139 atoms): 1,130 to 2,560 s each on 16 vCPUs (AMD EPYC, Intel Xeon)."]}